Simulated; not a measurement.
{"series": "H at the O vacancy of amorphous Al₂O₃ in a stack of amorphous Al₂O₃ on β-Ga₂O₃(-201), by its depth at interface 1, β-Ga₂O₃(-201) under amorphous Al₂O₃", "what_changes": "its depth, and with it the local bonds and strain, which differ from site to site", "about": "These values are gathered from the members' own records, and the series may have further members that aren't given here. A pair of members is compared in the methods that have both. The methods disagree on it if two put it in opposite orders, each by more than any stated margin, and it's otherwise too close to tell if one is within that margin. Signs are counted likewise. A percentage is null where the mean size is within the margin. Agreement between methods doesn't show that they're right.", "quantities": [{"quantity": "the binding energy against the free atoms or radicals, in eV, with the Fermi level at mid-gap in β-Ga₂O₃", "methods_and_checks": ["Plane-wave PAW DFT, with waves that fade out about a cutoff of 510 eV and end at 561, the one k-point (¼, ¼, ¼) and 0.01 eV of Gaussian smearing. The meta-GGA r²SCAN and the screened hybrid HSE06 each relaxed all the atoms, at a fixed lattice. The learned potential PET-MAD proposed the forms. Each defect is in its lowest held charge, and a group such as OH is whole unless a note says otherwise. A layer's band edges are calculated apart, in the same functional on a k-mesh, and lined up by the potential at its inner atoms. They are the bulk material's, and lack a thin layer's confinement, though a monolayer's are those of the lone sheet. A crystal's have r²SCAN's shift from spin–orbit coupling, which nothing else has, and a glass's lie in the tails of its bands. Against 10 measured activation energies of H₂'s reaction with dangling bonds and of the H's loss, with zero-point terms, HSE06 was 0.35 eV off on average (16% of their size). That missed our marks, but beat predicting no change between like cases. The others' mean misses were: HISS 0.36 eV (17%), r²SCAN 0.39 eV (18%). At the Si and Ge of a channel, its barriers counted from H₂ in the gas were on average 0.33 eV too low (21%), and its energies to free an H atom 0.48 eV too high (18%). Some of the measured barriers count from H₂ dissolved in the oxide, which could move that first error by 0.1 eV (6%) either way. Those are all in Si, SiGe, SiC or SiO₂, and no other material's, passivant's or step's energy was checked. r²SCAN's anharmonic X–H stretches were on average 2.6% from 12 measured ones, some of them on free surfaces. That failed our check, as it did no better between like cases than predicting no change. Against 10 measured levels of dangling bonds at Si and SiC under SiO₂, HSE06 was 0.58 eV off on average (28% of the gap). That failed our check, as it did no better between like cases than predicting no change. On Si its +1/0 levels were on average 0.31 eV too low (28%), and its 0/−1 levels 0.13 eV too high (12%). On SiC those of a C adatom over a second-layer C, which may not be the measured centre, were 2.01 eV too high (62%). Against 46 measured levels of main-group defects in bulk crystals, placed in the middle of such stacks' channels, HSE06 gave a value for 43, and was 0.13 eV off on average (7% of the gap). That missed our marks, but beat predicting no change between like cases. Against 24 measured levels of transition metals placed likewise, HSE06 was 0.18 eV off on average (13% of the gap). That passed our check. Against 9 measured levels in insulators, which are less surely assigned, HSE06 gave a value for 7, and was 0.54 eV off on average (8% of the insulator's calculated gap), mostly too low. That missed our marks, but beat predicting no change between like cases. Against 36 measured valence offsets at insulators, HSE06 was 0.73 eV off on average (36% of their size), mostly too low. That missed our marks, but beat predicting no change between like cases. HSE06's isotropic hyperfine couplings were a median of 22% from 9 measured ones. That missed our marks, but beat predicting no change between like cases. For amorphous Al₂O₃ on β-Ga₂O₃(-201), the HSE06 barrier for holes from β-Ga₂O₃ into amorphous Al₂O₃, as a mean over its interfaces, is 0.77 eV (14% of the latter layer's calculated gap) under the median of 3 laboratories' measurements, which span 0.8 eV. On amorphous Al₂O₃ on β-Ga₂O₃(-201): The Al₂O₃ has partly ordered, following the crystal, with its O in five planes, so it is no true glass, though its band edges are taken as the glass's."], "members": [{"member": "at a depth of 1.1 Å (O253, which was bonded to three Al)", "note": "At mid-gap HSE06 has the charge +2 when bare, and +3 with the passivant. In HSE06's charge +3 the passivant has left the vacancy's neighbours, and bonds only to O221. That charge's energies and levels are those of the open vacancy with the passivant beside it. With the passivant: In r²SCAN charge +3 lies 1.66 eV lower, by its relaxation alone, once the defect has moved to a site nearby, which isn't counted here. With the passivant: In charge +3 the atoms ended in different forms in HSE06 and r²SCAN, so part of their difference is one of structure.", "HSE06": 2.79, "HISS": 3.12, "r²SCAN": 2.51}, {"member": "at a depth of 1.4 Å (O264, which was bonded to three Al)", "note": "At mid-gap HSE06 has the charge +2 when bare, and +3 with the passivant. In HSE06's charge +3 the passivant has left the vacancy's neighbours, and bonds only to O234. That charge's energies and levels are those of the open vacancy with the passivant beside it.", "HSE06": 3.79, "HISS": 3.93, "r²SCAN": 3.51}, {"member": "at a depth of 3.1 Å (O211, which was bonded to three Al)", "note": "At mid-gap HSE06 has the charge +2 when bare, and +3 with the passivant. In HSE06's charge +3 the passivant has left the vacancy's neighbours, and bonds only to O230. The vacancy has itself moved or spread, so that charge's energies and levels include a rearrangement, which the bare defect's may lack. In HSE06's charge +2 the passivant has left the vacancy's neighbours, and bonds only to O261. That charge's energies and levels are those of the open vacancy with the passivant beside it. With the passivant: In HSE06 these atoms have left their sites in the clean stack, by up to 1.7 Å: in charge +3, Al175 and O230. The energies and levels of such a charge include that rearrangement.", "HSE06": 3.25, "HISS": 3.29}, {"member": "at a depth of 5.0 Å (O270, which was bonded to three Al)", "note": "At mid-gap HSE06 has the charge +2 when bare, and +3 with the passivant. In HSE06's charge +3 the passivant has left the vacancy's neighbours, and bonds only to O260. That charge's energies and levels are those of the open vacancy with the passivant beside it.", "HSE06": 2.72, "HISS": 2.91, "r²SCAN": 2.35}]}, {"quantity": "the energy that passivation takes up, in eV, with atoms exchanged with their elements and the Fermi level at mid-gap in β-Ga₂O₃"}, {"quantity": "the level +3/+1 with the passivant, in eV over the valence edge of β-Ga₂O₃", "methods_and_checks": ["Plane-wave PAW DFT, with waves that fade out about a cutoff of 510 eV and end at 561, the one k-point (¼, ¼, ¼) and 0.01 eV of Gaussian smearing. The meta-GGA r²SCAN and the screened hybrid HSE06 each relaxed all the atoms, at a fixed lattice. The learned potential PET-MAD proposed the forms. Each defect is in its lowest held charge, and a group such as OH is whole unless a note says otherwise. A layer's band edges are calculated apart, in the same functional on a k-mesh, and lined up by the potential at its inner atoms. They are the bulk material's, and lack a thin layer's confinement, though a monolayer's are those of the lone sheet. A crystal's have r²SCAN's shift from spin–orbit coupling, which nothing else has, and a glass's lie in the tails of its bands. Against 10 measured activation energies of H₂'s reaction with dangling bonds and of the H's loss, with zero-point terms, HSE06 was 0.35 eV off on average (16% of their size). That missed our marks, but beat predicting no change between like cases. The others' mean misses were: HISS 0.36 eV (17%), r²SCAN 0.39 eV (18%). At the Si and Ge of a channel, its barriers counted from H₂ in the gas were on average 0.33 eV too low (21%), and its energies to free an H atom 0.48 eV too high (18%). Some of the measured barriers count from H₂ dissolved in the oxide, which could move that first error by 0.1 eV (6%) either way. Those are all in Si, SiGe, SiC or SiO₂, and no other material's, passivant's or step's energy was checked. r²SCAN's anharmonic X–H stretches were on average 2.6% from 12 measured ones, some of them on free surfaces. That failed our check, as it did no better between like cases than predicting no change. Against 10 measured levels of dangling bonds at Si and SiC under SiO₂, HSE06 was 0.58 eV off on average (28% of the gap). That failed our check, as it did no better between like cases than predicting no change. On Si its +1/0 levels were on average 0.31 eV too low (28%), and its 0/−1 levels 0.13 eV too high (12%). On SiC those of a C adatom over a second-layer C, which may not be the measured centre, were 2.01 eV too high (62%). Against 46 measured levels of main-group defects in bulk crystals, placed in the middle of such stacks' channels, HSE06 gave a value for 43, and was 0.13 eV off on average (7% of the gap). That missed our marks, but beat predicting no change between like cases. Against 24 measured levels of transition metals placed likewise, HSE06 was 0.18 eV off on average (13% of the gap). That passed our check. Against 9 measured levels in insulators, which are less surely assigned, HSE06 gave a value for 7, and was 0.54 eV off on average (8% of the insulator's calculated gap), mostly too low. That missed our marks, but beat predicting no change between like cases. Against 36 measured valence offsets at insulators, HSE06 was 0.73 eV off on average (36% of their size), mostly too low. That missed our marks, but beat predicting no change between like cases. HSE06's isotropic hyperfine couplings were a median of 22% from 9 measured ones. That missed our marks, but beat predicting no change between like cases. For amorphous Al₂O₃ on β-Ga₂O₃(-201), the HSE06 barrier for holes from β-Ga₂O₃ into amorphous Al₂O₃, as a mean over its interfaces, is 0.77 eV (14% of the latter layer's calculated gap) under the median of 3 laboratories' measurements, which span 0.8 eV. On amorphous Al₂O₃ on β-Ga₂O₃(-201): The Al₂O₃ has partly ordered, following the crystal, with its O in five planes, so it is no true glass, though its band edges are taken as the glass's."], "members": [{"member": "at a depth of 1.1 Å (O253, which was bonded to three Al)", "note": "In HSE06's charge +3 the passivant has left the vacancy's neighbours, and bonds only to O221. That charge's energies and levels are those of the open vacancy with the passivant beside it. With the passivant: In r²SCAN charge +3 lies 1.66 eV lower, by its relaxation alone, once the defect has moved to a site nearby, which isn't counted here. With the passivant: In charge +3 the atoms ended in different forms in HSE06 and r²SCAN, so part of their difference is one of structure.", "HSE06": 2.47, "HISS": 3.24, "TASK": 1.19, "r²SCAN": 1.43}, {"member": "at a depth of 1.4 Å (O264, which was bonded to three Al)", "note": "In HSE06's charge +3 the passivant has left the vacancy's neighbours, and bonds only to O234. That charge's energies and levels are those of the open vacancy with the passivant beside it.", "HSE06": 3.07, "HISS": 3.78, "TASK": 2.09, "r²SCAN": 2.1}, {"member": "at a depth of 3.1 Å (O211, which was bonded to three Al)", "note": "In HSE06's charge +3 the passivant has left the vacancy's neighbours, and bonds only to O230. The vacancy has itself moved or spread, so that charge's energies and levels include a rearrangement, which the bare defect's may lack. In HSE06's charge +2 the passivant has left the vacancy's neighbours, and bonds only to O261. That charge's energies and levels are those of the open vacancy with the passivant beside it. With the passivant: In HSE06 these atoms have left their sites in the clean stack, by up to 1.7 Å: in charge +3, Al175 and O230. The energies and levels of such a charge include that rearrangement.", "HSE06": 3.31, "HISS": 4.0, "TASK": 2.5, "r²SCAN": 2.36}, {"member": "at a depth of 5.0 Å (O270, which was bonded to three Al)", "note": "In HSE06's charge +3 the passivant has left the vacancy's neighbours, and bonds only to O260. That charge's energies and levels are those of the open vacancy with the passivant beside it.", "HSE06": 2.98, "HISS": 3.67, "TASK": 2.04, "r²SCAN": 2.03}], "agreement": {"margin": 0.05, "HISS against HSE06": {"on_each_member's_sign": {"agree": 4, "disagree": 0}, "on_each_pair's_order": {"agree": 6, "disagree": 0}, "mean_difference": 0.715, "mean_absolute_difference_as_percent_of_the_mean_size": 24.2, "mean_absolute_difference_in_changes_between_members_as_percent_of_their_mean_size": 10.0}, "TASK against HSE06": {"on_each_member's_sign": {"agree": 4, "disagree": 0}, "on_each_pair's_order": {"agree": 5, "disagree": 0, "too_close_to_tell": 1}, "mean_difference": -1.0, "mean_absolute_difference_as_percent_of_the_mean_size": 33.9, "mean_absolute_difference_in_changes_between_members_as_percent_of_their_mean_size": 55.6}, "r²SCAN against HSE06": {"on_each_member's_sign": {"agree": 4, "disagree": 0}, "on_each_pair's_order": {"agree": 6, "disagree": 0}, "mean_difference": -0.978, "mean_absolute_difference_as_percent_of_the_mean_size": 33.1, "mean_absolute_difference_in_changes_between_members_as_percent_of_their_mean_size": 11.1}}}]}